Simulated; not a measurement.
{"formula": "PbSe", "space_group": "Fm-3m", "property": "a dopant's or impurity's charge states, levels and formation energy", "of": {"defect": "interstitial Zn"}, "series": ["Guests between the atoms in PbSe (Fm-3m)", "Zn between the atoms in different crystals"], "results": {"r²SCAN+rVV10": {"method": {"name": "r²SCAN+rVV10 supercell at one k-point, searched from several starting structures in PBEsol, corrected for its size, and set against HSE06's band edges, with the energies of the states that are stable or nearly so from a larger supercell of 128 atoms at four k-points", "program": "VASP 6.6.1 for the supercells and the alignment of the band edges, and our DFT code for the host's permittivities, gap in HSE06 and competing phases, with our own scripts for the search, the relaxations and the size correction", "known_error": "As it's run here, against 10 measured levels of interstitials (all in Si or Ge), this method was 0.08 eV off on average, or 7% of the gap (18% at worst), where guessing mid-gap is 27% off. Any that it didn't find in the gap (2) count as at its edge. That passed our mark. For impurities of all sorts it missed our pass mark in Ge, since it lacked over a fifth of the levels and it often mistook the change from one guest to another: 29 levels were 24% of the gap off on average, and mostly too high. The tests of the method as it's run here weren't blind: the calculation, and our rules for which values count, were refined after results on those cases had been seen, though nothing was fitted to them. Formation energies were checked only for 8 interstitial 3d metals in Si, and were 0.43 eV (16%) from measured ones on average, and mostly too low.", "formation_energies": "They are VASP's, all lowered by 0.04 eV, which is our DFT code's difference from it on single points at a charge of +2, each with its own elements. That is because VASP's PAW files here are lighter."}, "values": {"host_band_gap_in_HSE06_eV": 0.72, "stable_charges": [2, 1, 0], "further_charges_may_be_stable": true, "transition_levels": [{"charges": "+2/+1", "rests_on": "a hydrogen-like model with r²SCAN's band mass", "above_valence_band_eV": 0.72, "below_conduction_band_eV": 0.0, "kind": "shallow donor"}, {"charges": "+1/0", "rests_on": "a hydrogen-like model with r²SCAN's band mass", "above_valence_band_eV": 0.72, "below_conduction_band_eV": 0.0, "kind": "shallow donor"}], "formation_energy_with_fermi_level_at_valence_band_top_eV": {"+2": 0.14, "+1": 0.85, "0": 1.57}, "formation_energy_with_fermi_level_in_mid_gap_eV": 0.86, "growth_for_these_energies": {"favours_the_defect": "most", "chemical_potentials_from_elements_at_0_K_eV": {"Zn": -0.32}, "in_equilibrium_with": ["elemental Pb", "solid ZnSe from the Materials Project"]}}, "bader_charges": {"method": "Bader's partition of r²SCAN+rVV10's density in our DFT code, on VASP's structures and spins, in units of e. They are usually much smaller than formal charges.", "by_the_cell's_charge": {"+2": {"guest": 0.71, "nearest_neighbours": [{"element": "Pb", "count": 3, "mean_charge": 0.93, "in_the_perfect_crystal": 0.96}, {"element": "Se", "count": 4, "mean_charge": -0.92, "in_the_perfect_crystal": -0.96}]}}}, "second_code": {"method": "Our DFT code repeated the stable states in r²SCAN+rVV10 as single points on VASP's structures and spins, with its own PAW files and its own energies of the elements. It then searched each for a lower electronic state, with the spin free and the atoms held. The structures, the band edges, any change in a larger supercell and any hydrogen-like estimate are taken from the first calculation, so those aren't checked.", "formation_energy_from_the_elements_in_mid_gap": {"VASP_eV": 0.58, "dft_eV": 0.53, "difference_as_percent": -7.6}, "search_by_charge": {"+2": "It found no state more than 0.05 eV lower."}}}, "HSE06": {"method": {"name": "HSE06 supercell at one k-point, with the atoms relaxed from where r²SCAN+rVV10 left them after a search in PBEsol, and corrected for its size, with r²SCAN+rVV10's changes of energy in a larger supercell of 128 atoms at four k-points", "program": "Our DFT code, after the semilocal runs in VASP 6.6.1, with our own scripts for the search, the relaxations and the size correction", "known_error": "As it's run here, against 9 measured levels of interstitials (all in Si or Ge), this method was 0.13 eV off on average, or 12% of the gap (28% at worst), where guessing mid-gap is 26% off. Any that it didn't find in the gap (2) count as at its edge. That missed our pass mark, since it lacked over a fifth of the levels. It gave no value for 1 more. For impurities of all sorts it missed our pass mark in Ge, since it lacked over a fifth of the levels and it often mistook the change from one guest to another: 30 levels were 24% of the gap off on average, and mostly too high. The tests of the method as it's run here weren't blind: the calculation, and our rules for which values count, were refined after results on those cases had been seen, though nothing was fitted to them."}, "values": {"host_band_gap_eV": 0.72, "stable_charges": [2, 1, 0], "further_charges_may_be_stable": true, "transition_levels": [{"charges": "+2/+1", "rests_on": "a hydrogen-like model with r²SCAN's band mass", "above_valence_band_eV": 0.72, "below_conduction_band_eV": 0.0, "kind": "shallow donor"}, {"charges": "+1/0", "rests_on": "a hydrogen-like model with r²SCAN's band mass", "above_valence_band_eV": 0.72, "below_conduction_band_eV": 0.0, "kind": "shallow donor"}]}}, "DD-RSH-CAM": {"method": {"name": "DD-RSH-CAM supercell at one k-point, with the atoms relaxed from where r²SCAN+rVV10 left them after a search in PBEsol, and corrected for its size, with r²SCAN+rVV10's changes of energy in a larger supercell of 128 atoms at four k-points", "program": "Our DFT code, after the semilocal runs in VASP 6.6.1, with our own scripts for the search, the relaxations and the size correction", "known_error": "As it's run here, against 9 measured levels of interstitials (all in Si or Ge), this method was 0.23 eV off on average, or 20% of the gap (54% at worst), and mostly too high, where guessing mid-gap is 26% off. Any that it didn't find in the gap (2) count as at its edge. That missed our pass mark, since it lacked over a fifth of the levels. It gave no value for 1 more. For impurities of all sorts it missed our pass mark in Ge, since it lacked over a fifth of the levels and it often mistook the change from one guest to another: 30 levels were 23% of the gap off on average, and mostly too high. The tests of the method as it's run here weren't blind: the calculation, and our rules for which values count, were refined after results on those cases had been seen, though nothing was fitted to them."}, "values": {"host_band_gap_eV": 0.54, "stable_charges": [2, 1, 0], "further_charges_may_be_stable": true, "transition_levels": [{"charges": "+2/+1", "rests_on": "a hydrogen-like model with r²SCAN's band mass", "above_valence_band_eV": 0.54, "below_conduction_band_eV": 0.0, "kind": "shallow donor"}, {"charges": "+1/0", "rests_on": "a hydrogen-like model with r²SCAN's band mass", "above_valence_band_eV": 0.54, "below_conduction_band_eV": 0.0, "kind": "shallow donor"}]}}}, "agreement": "The functionals r²SCAN+rVV10, HSE06 and DD-RSH-CAM agree that this defect can turn positive (a donor level), and that it is stable at a charge of +2, +1 and 0. A level counts here however deep it is, and needn't dope the crystal. Further charges may be stable in each. Of the levels that can be compared, (+2/+1) differs most: r²SCAN+rVV10, HSE06 and DD-RSH-CAM make it shallow by the same hydrogen-like model, and differ by under 1% of the gap. These results aren't independent: the hybrids start from r²SCAN+rVV10's structures and spins, or from each other's, and try no other charge, and r²SCAN+rVV10 takes HSE06's band edges.", "formation_energy_from_the_elements_in_mid_gap": {"about": "The guest comes from its element at 0 K, and any atom that it replaces returns to its own, so no compound limits their chemical potentials. The Fermi level is in the middle of HSE06's gap, and each method has its own lowest charge there. The elements have r²SCAN's structures and magnetic orders in each method, but for weak moments and moves worth under 0.05 eV, and any change that r²SCAN found in a larger supercell is added in each. Unless it's noted otherwise, the r²SCAN and rev-vdW-DF2 values are VASP's, shifted by our DFT code's difference from it on single points in r²SCAN. The HSE06 value comes from the same code and supercells as its levels, with no dispersion forces. The rev-vdW-DF2 value comes from single points in VASP on r²SCAN's structures and spins, at each charge within 0.5 eV of the lowest in r²SCAN. HSE06's and rev-vdW-DF2's formation energies haven't been checked against measurements.", "r²SCAN+rVV10": {"program": "VASP, shifted towards our DFT code", "charge": 2, "energy_eV": 0.53}, "HSE06": {"program": "our DFT code", "charge": 2, "energy_eV": 0.42, "by_charge_with_fermi_level_at_valence_band_top_eV": {"+2": -0.3}}, "rev-vdW-DF2": {"program": "VASP, shifted towards our DFT code", "charge": 2, "energy_eV": 0.63}, "agreement": {"on_the_sign": "they agree", "spread_eV": 0.21, "spread_as_percent_of_the_mean_size": 40}}, "explaining_quantities": {"about": "These are for the first supercell, and the charges that came out stable, except those whose energy is only an estimate. Each functional relaxes from the last one's structure, and stops once it's predicted to gain under 8 meV more (16 in r²SCAN, after its first step), so distances may be a few hundredths of an Å off its own minimum, or still the last one's. One k-point can split bonds that should be equal, by as much as 6% for a soft centre in a narrow gap, and so a splitting of that size doesn't show a real distortion. A guest's move off its site may be false too. Orbitals are Kohn–Sham ones at the supercell's one k-point, which misses the band edges, and count from that functional's own valence-band top with no correction for the cell's charge, so they aren't transition levels. The nearest atoms needn't all be bonded.", "host_band_edges_on_r²SCAN+rVV10's_structure_with_the_mean_potentials_aligned": {"r²SCAN+rVV10": {"valence_band_top_eV": 0.0, "conduction_band_bottom_eV": 0.57}, "HSE06": {"valence_band_top_eV": -0.12, "conduction_band_bottom_eV": 0.6}}, "host_static_permittivity_in_r²SCAN_principal_values": [215.4, 215.4, 215.4], "r²SCAN+rVV10": {"moments_and_shares": "within VASP's atomic spheres", "by_charge": {"+2": {"no_atom_moved_in_this_functional": true, "nearest_atoms_Å": {"Se": [2.49, 2.49, 2.51, 2.52], "Pb": [3.02, 3.02, 3.04, 3.04]}, "largest_move_of_a_host_atom_Å": 0.39, "the_cell's_moment_μB": 0, "highest_filled_orbital": {"eV": -0.38, "percent_on_the_guest": 0}, "lowest_empty_orbital": {"eV": 0.75, "percent_on_the_guest": 4}}}}, "HSE06": {"moments_and_shares": "Hirshfeld's and Voronoi's, in our DFT code", "by_charge": {"+2": {"nearest_atoms_Å": {"Se": [2.49, 2.49, 2.51, 2.52], "Pb": [3.04, 3.04, 3.06, 3.06]}, "largest_move_of_a_host_atom_Å": 0.41, "the_cell's_moment_μB": 0, "highest_filled_orbital": {"eV": -0.42, "percent_on_the_guest": 0}, "lowest_empty_orbital": {"eV": 0.95, "percent_on_the_guest": 2}}}}, "DD-RSH-CAM": {"moments_and_shares": "Hirshfeld's and Voronoi's, in our DFT code", "by_charge": {"+2": {"nearest_atoms_Å": {"Se": [2.51, 2.51, 2.53, 2.54], "Pb": [3.04, 3.04, 3.06, 3.06]}, "largest_move_of_a_host_atom_Å": 0.41, "the_cell's_moment_μB": 0, "highest_filled_orbital": {"eV": -0.44, "percent_on_the_guest": 0}, "lowest_empty_orbital": {"eV": 0.77, "percent_on_the_guest": 3}}}}}, "structure": {"host": {"relaxed_in": "r²SCAN+rVV10", "relaxed_by": "our DFT code", "cell": {"a": 6.141}, "sites": [["Pb", "4a", 0, 0, 0], ["Se", "4b", 0.5, 0.5, 0.5]], "starting_structure": "a measured one from the Crystallography Open Database"}, "defect_in_r²SCAN+rVV10": {"supercell_vectors_Å": [[9.211, 0.0, -9.211], [0.0, 9.211, -9.211], [9.211, 9.211, 0.0]], "the_16_nearest_atoms_from_the_guest_by_charge_Å": {"+2": [["Se", -1.47, 1.37, 1.47], ["Se", 1.47, 1.37, -1.48], ["Se", 1.45, -1.46, 1.45], ["Se", -1.45, -1.45, -1.46], ["Pb", 1.76, 1.73, 1.75], ["Pb", -1.76, 1.72, -1.76], ["Pb", -1.73, -1.81, 1.72], ["Pb", 1.73, -1.81, -1.74], ["Pb", -1.54, 4.54, 1.52], ["Pb", 1.53, 4.54, -1.54], ["Pb", -1.55, 1.49, 4.6], ["Pb", 4.6, 1.49, -1.56], ["Pb", -4.61, 1.49, 1.54], ["Pb", 1.55, 1.49, -4.62], ["Pb", 1.53, -1.59, 4.61], ["Pb", 4.61, -1.59, 1.53]]}}}, "notes": {"on all the methods": ["Charges from +2 to 0 were calculated, in a supercell of 54 atoms whose images lie 13.0 Å apart. There, at one mean-value k-point, away from Γ, VASP relaxed 77 defect structures with PBEsol, and then, with r²SCAN+rVV10, the best at each charge that the defect held. A relaxation stops, often at its first step in the second functional, once it is predicted to gain under 4 meV more in the first or 8 meV in the second (16 after its first step), and that gain is counted. One that runs out of steps may have up to 50 meV left. The size correction (after Kumagai and Oba) uses a static permittivity of over 200. Of the structures in PBEsol, 64 began from random places, at charges of +2, +1 and 0, and seven of these came to no usable end. An earlier best structure at each such charge was also relaxed further in PBEsol, towards a tolerance of 0.2 meV. Where PBEsol left other forms near the best there, the lowest few were relaxed in r²SCAN+rVV10 too. Last, three in PBEsol began from the best structure of a nearby charge. That stage, with its finds carried to nearby charges, lowered the first supercell's own state by 0.22 eV at 0.", "No run was made at a negative charge, since the search stops where PBEsol shows no level of the defect's own for more electrons, so such a state isn't ruled out.", "Only its likeliest places and some random ones were calculated, so a lower one may have been missed.", "A guest that takes a host atom's site, and leaves that atom between the others, can count as this defect too, but the search often misses such forms. The values aren't compared with those of the two as separate defects, which may cost less.", "Only the nearest neighbours are listed, so longer bonds may be left out.", "Every value leaves out spin–orbit coupling, which in r²SCAN+rVV10 narrows the host's gap by 0.54 eV (95%).", "The host was relaxed with its symmetry kept. On a coarser k-mesh that both codes took, VASP's gap with the supercell's PAW files differs from our DFT code's in HSE06 by +0.020 eV (+2.7%), and in DD-RSH-CAM by +0.061 eV (+11.4%). The conduction-band bottom is set by our DFT code's gap, so depths below it from VASP's cells would change by as much against VASP's own.", "DD-RSH-CAM's share of exact exchange comes from the electronic permittivity in r²SCAN, and wasn't made self-consistent. Fitted to the screening in the random-phase approximation on r²SCAN's bands, its inverse range is 1.19 Å⁻¹.", "Spin–orbit coupling closes the host's gap in r²SCAN, or nearly does, and may invert its bands, so that gap's change may understate how far the edges move.", "The search can still miss a lower structure. In 91 settled defects of a random sample, twelve further random starting structures at each charge that they held lowered the least energy at some Fermi level by over 0.1 eV in 11, in r²SCAN's first supercell. The median of those falls was 0.4 eV (17% of the gap), and the largest 1.9 eV. Counting unstable charges too, 27 of 424 states fell by over 0.1 eV. This record's search had one more round than was tested there, and how often that still misses a structure wasn't measured.", "At a charge of 0, the search's last stage replaced its earlier state, for a gain of under 0.5 eV. That earlier state could still be the lower in a larger supercell or a hybrid.", "To scale any error here, 0.1 eV is 14% of this crystal's gap in HSE06. The tests and other runs of ours that the methods' notes cite mostly used earlier builds of the programs."], "on r²SCAN+rVV10": ["Aligned by the mean electrostatic potential, HSE06's valence-band top lies 0.12 eV below r²SCAN+rVV10's, and its conduction-band bottom 0.03 eV above r²SCAN+rVV10's, whose gap is 0.57 eV with the supercell's settings. Unless it is said below, a deep level stays put while those edges move, so its depth changes by that edge's shift.", "With r²SCAN+rVV10, VASP also relaxed the states that are stable or nearly so in a larger supercell, of 128 atoms whose images lie 17.4 Å apart, and corrected them likewise. That changed their energies by −0.02 eV at +2, +0.17 eV at +1 and +0.31 eV at 0. In that cell they and the perfect crystal were last relaxed with four k-points in place of one, which by itself changed their energies by up to 0.04 eV, except that a state with a trapped or a widely spread carrier kept one, and takes that change from a state without it. The results include those changes, while the structures are the first cell's. Any other charge takes the change of the nearest one that was repeated. Counting from the valence-band top, the first cell alone gave (+2/+1) shallow, under 0.01 eV from the conduction-band bottom by a hydrogen-like model; (+1/0) shallow, under 0.01 eV from the conduction-band bottom by a hydrogen-like model.", "The level (+2/+1) is shallow: no deeper state of its electron was found by a search that began in PBEsol, and a hydrogen-like model with a calculated band mass of 0.17 free-electron masses binds it by under 0.01 eV. The level (+1/0) is shallow: no deeper state of its electron was found by a search that began in PBEsol, and a hydrogen-like model with a calculated band mass of 0.17 free-electron masses binds it by under 0.01 eV.", "At a charge of +2, it has 4 Se at 2.49 to 2.52 Å and 3 Pb at 3.03 Å.", "At a charge of 0 it or the atoms near it can rearrange, but the best such structure that was found misses being stable by 0.38 eV where it comes nearest: it has 3 Se at 2.46 to 2.53 Å and 1 Pb at 2.61 Å, and one Pb atom has moved 1.3 Å away from it.", "From its element at 0 K, whatever else that would form, it costs 0.32 eV less.", "The chemical potentials rest on energies at 0 K in r²SCAN+rVV10, by our DFT code, of the elements, the host and any competing phases, each relaxed within its symmetry and searched for lower magnetic states in small cells. Those phases were picked from lists of known and predicted crystals by earlier calculations and learned potentials' estimates, so one may have been missed. Unmeasured cells that seem to be only the host with a little of the guest weren't counted."], "on HSE06": ["Our DFT code then relaxed the perfect cell and three of the defect's structures in HSE06, on the same lattice but without dispersion forces. The perfect cell's atoms hardly moved. The valence-band top is the perfect cell's highest level, moved by HSE06's step from its k-point to the true top, and the gap of 0.7 eV is HSE06's by our DFT code.", "At each structure's end our DFT code searched for a lower electronic state, with the net spin free. The atoms were held in that search, so it can miss a state that is lower only once they have moved. For the states that count it found none more than 0.03 eV lower.", "With r²SCAN+rVV10, VASP also relaxed the states that are stable or nearly so in a larger supercell, of 128 atoms whose images lie 17.4 Å apart, and corrected them likewise. That changed their energies by −0.02 eV at +2, +0.17 eV at +1 and +0.31 eV at 0. In that cell they and the perfect crystal were last relaxed with four k-points in place of one, which by itself changed their energies by up to 0.04 eV, except that a state with a trapped or a widely spread carrier kept one, and takes that change from a state without it. HSE06 wasn't run in that cell, and its energies at those charges are given the same changes. Any other charge takes the change of the nearest one that was repeated.", "As the Fermi level rises through the gap, the defect's charge goes from +2 to +1, then 0. (+2/+1) is shallow: no deeper state of its electron was found, and a hydrogen-like model with a calculated band mass of 0.17 free-electron masses binds it by under 0.01 eV. (+1/0) is shallow: no deeper state of its electron was found, and a hydrogen-like model with a calculated band mass of 0.17 free-electron masses binds it by under 0.01 eV. No negative state was found to be stable in the gap.", "Counting from the valence-band top, the study from r²SCAN+rVV10's energies, in the same gap, has (+2/+1) shallow, under 0.01 eV from the conduction-band bottom by a hydrogen-like model; (+1/0) shallow, under 0.01 eV from the conduction-band bottom by a hydrogen-like model.", "At a charge of +2, it has 4 Se at 2.49 to 2.52 Å and 1 Pb at 3.04 Å.", "At a charge of 0 it can rearrange, but the best such structure that was found misses being stable by 0.43 eV where it comes nearest: it has 3 Se at 2.47 to 2.53 Å and 1 Pb at 2.65 Å, and one Pb atom has moved 1.3 Å away from it.", "The defect's own relaxation in HSE06 gained 0.01 eV at +2, 0.00 eV at +1 and 0.01 eV at 0.", "A shallow level's depth isn't the hybrid's own, since the model takes the mass and permittivity that the study in r²SCAN used."], "on DD-RSH-CAM": ["Our DFT code then relaxed the perfect cell and three of the defect's structures in DD-RSH-CAM, on the same lattice but without dispersion forces. The perfect cell's atoms hardly moved. The valence-band top is the perfect cell's highest level, moved by DD-RSH-CAM's step from its k-point to the true top, and the gap of 0.5 eV is DD-RSH-CAM's by our DFT code. DD-RSH-CAM's share of exact exchange falls from 100% at short range to 6% at long range, which is the inverse of the crystal's electronic permittivity, and is half way between at 0.4 Å.", "At each structure's end our DFT code searched for a lower electronic state, with the net spin free. The atoms were held in that search, so it can miss a state that is lower only once they have moved. For the states that count it found none more than 0.03 eV lower.", "With r²SCAN+rVV10, VASP also relaxed the states that are stable or nearly so in a larger supercell, of 128 atoms whose images lie 17.4 Å apart, and corrected them likewise. That changed their energies by −0.02 eV at +2, +0.17 eV at +1 and +0.31 eV at 0. In that cell they and the perfect crystal were last relaxed with four k-points in place of one, which by itself changed their energies by up to 0.04 eV, except that a state with a trapped or a widely spread carrier kept one, and takes that change from a state without it. DD-RSH-CAM wasn't run in that cell, and its energies at those charges are given the same changes. Any other charge takes the change of the nearest one that was repeated.", "As the Fermi level rises through the gap, the defect's charge goes from +2 to +1, then 0. (+2/+1) is shallow: no deeper state of its electron was found, and a hydrogen-like model with a calculated band mass of 0.17 free-electron masses binds it by under 0.01 eV. (+1/0) is shallow: no deeper state of its electron was found, and a hydrogen-like model with a calculated band mass of 0.17 free-electron masses binds it by under 0.01 eV. No negative state was found to be stable in the gap.", "Counting from the valence-band top, the study from r²SCAN+rVV10's energies, in HSE06's gap of 0.7 eV, has (+2/+1) shallow, under 0.01 eV from the conduction-band bottom by a hydrogen-like model; (+1/0) shallow, under 0.01 eV from the conduction-band bottom by a hydrogen-like model.", "At a charge of +2, it has 4 Se at 2.51 to 2.54 Å and 4 Pb at 3.05 Å.", "At a charge of 0 it can rearrange, but the best such structure that was found misses being stable by 0.50 eV where it comes nearest: it has 3 Se at 2.48 to 2.55 Å and 1 Pb at 2.67 Å, and one Pb atom has moved 1.3 Å away from it.", "The defect's own relaxation in DD-RSH-CAM gained 0.01 eV at +2, 0.01 eV at +1 and 0.02 eV at 0.", "A shallow level's depth isn't the hybrid's own, since the model takes the mass and permittivity that the study in r²SCAN used."]}, "run_times": ["HSE06 single point, with a search for lower states, in our DFT code (54 atoms): 208 s on 8 vCPUs (AMD EPYC).", "HSE06 relaxation, with a search for lower states, in our DFT code, 4 runs (54 to 55 atoms): 107 to 683 s each on 8 vCPUs (AMD EPYC, Intel Xeon).", "HSE06 band edges of the host in our DFT code (2 atoms): 6 s on 16 vCPUs (AMD EPYC).", "DD-RSH-CAM single point, with a search for lower states, in our DFT code (54 atoms): 393 s on 8 vCPUs (AMD EPYC).", "DD-RSH-CAM relaxation, with a search for lower states, in our DFT code, 4 runs (54 to 55 atoms): 129 to 964 s each on 8 vCPUs (AMD EPYC, Intel Xeon).", "DD-RSH-CAM band edges of the host in our DFT code (2 atoms): 6 s on 16 vCPUs (AMD EPYC).", "HSE06 single point of a reference in our DFT code (2 atoms): 15 s on 8 vCPUs (AMD EPYC).", "r²SCAN+rVV10 single point, with a search for lower states, in our DFT code, 2 runs (54 to 55 atoms): 60 to 109 s each on 8 vCPUs (AMD EPYC, Intel Xeon).", "r²SCAN+rVV10 single point of a reference in our DFT code (2 atoms): 4 s on 8 vCPUs (AMD EPYC)."]}